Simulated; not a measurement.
{"formula": "Mo4Co2C", "space_group": "Fd-3m", "property": "plasma frequency and Fermi velocity", "method": {"name": "r²SCAN", "program": "The DFT code and BoltzTraP2 26.3.1", "known_error": "In our tests on 28 metals, its plasma frequencies missed the measured ones by 13% in the median and were mostly too high, most of all in the magnets Fe and FeSn, at 1.7 and 2.6 times the measured."}, "notes": ["BoltzTraP2 interpolated the bands from 165 irreducible k-points. The sums over the Fermi surface are at 300 K, without spin–orbit coupling. The plasma frequency is Drude's, unscreened. All electrons are taken to have one mean free path λ, which isn't calculated. Correlations that make electrons heavier are left out.", "These are the figures of the magnetic order that is given, and can change much with that order.", "The remaining notes are on the crystal's structure and ground state.", "r²SCAN puts the magnetic metals Cr, Fe and Co too low in energy beside many of their compounds, so one that has been made can seem unstable, most of all where that element is among its competing phases.", "r²SCAN can give a metal moments that are too large, or that the real one lacks, and can choose the wrong order."], "values": {"plasma_frequency_eV": 2.72, "rms_fermi_velocity_1e5_m_per_s": 2.67, "resistivity_times_mean_free_path_1e-16_ohm_m2": 19.8, "spin_polarisation_of_current_percent": 62}, "structure": {"origin_choice": 2, "cell": {"a": 11.242}, "sites": [["Mo", "16c", 0, 0, 0], ["Mo", "48f", 0.4353, 0.125, 0.125], ["Co", "32e", 0.2059, 0.2059, 0.2059], ["C", "16d", 0.5, 0.5, 0.5]], "relaxed_in": "r²SCAN", "starting_structure": "a calculated one from the Materials Project"}, "ground_state": {"method": "r²SCAN", "program": "dft", "energy_above_hull_meV_per_atom": 47, "magnetic_order": "ferromagnetic"}, "notes_on_the_results": {"notes": ["The mean plasma frequency is 2.44 eV for the majority spin and 1.19 eV for the minority spin, which add in squares. In these sums the two spins have 0.35 and 0.15 states per eV and atom, with root-mean-square velocities of 2.87 and 2.12 × 10⁵ m/s. With one relaxation time, the current's spin polarisation is 62%, in favour of the majority spin."]}, "run_times": {"this_property": ["r²SCAN single point with band energies, 10 runs (28 atoms, 8×8×8 k-mesh, spin-polarised): from 30 s (bands at 16 k-points) to 1.7 min (bands at 160 k-points) on 16 vCPUs (AMD EPYC), summing to 11 min.", "BoltzTraP2, band interpolation and Boltzmann transport, 4 runs (28 atoms, 30 bands): from 9 s (16 irreducible k-points) to 12 s (165 irreducible k-points) on 4 vCPUs (AMD EPYC), summing to 39 s.", "Together these used 3.1 vCPU-hours."]}}